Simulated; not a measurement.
{"formula": "SrNb(PO4)2", "space_group": "C2/m", "property": "relaxed structure and formation energy", "method": {"name": "r²SCAN", "program": "dft", "known_error": "On oxides and halides in our tests, it missed measured formation enthalpies by 0.07 eV per atom and volumes by 1% on average. Its competing phases and elements may have used one too. Put on one zero, their energies agreed within 0.13 meV per atom in nine of ten, but about one magnetic run in fifty ended in another state."}, "notes": ["A learned potential took the relaxation's first steps, and DFT finished it. No distortion of lower symmetry was looked for, except any that an order of spins or orbitals brings, so the crystal may be unstable against one.", "The hull is built from a list of measured and predicted phases of these elements, in the same method. Most of those were relaxed by a learned potential and then loosely by DFT, which in a few left the potential's cell as it was.", "In our tests the cohesive energies of 22 transition metals missed by 0.4 eV per atom on average, and a compound carries its elements' errors in proportion.", "A label such as O1 counts that element's sites, in the structure's order.", "Our list of phases has no other structure of this formula, so none was compared.", "Its gap is called direct or indirect in the zone of the magnetic cell, which is twice as large as the crystal's primitive cell and folds its bands.", "r²SCAN can choose the wrong magnetic order, or give one to a crystal that really has none."], "caution": "Some of these results are doubtful; see the notes after them.", "values": {"formation_energy_eV_per_atom": -2.785, "energy_above_hull_meV_per_atom": 33, "cohesive_energy_eV_per_atom": 5.93, "band_gap_eV": 0.95, "gap_is_direct": false, "least_direct_gap_eV": 1.04, "density_g_per_cm3": 3.75, "volume_Å3_per_atom": 13.66, "magnetic_order": "antiferromagnetic", "kind_of_order_is_decided_in_this_method": true, "net_moment_μB_per_formula_unit": 0.0, "dimensions_of_bonding": 3, "is_polar": false, "nearest_neighbours_Å": {"P–O": 1.5, "Nb–O": 1.95, "Sr–O": 2.59}, "neighbours": {"Sr": "10 O (2 at 2.59, 4 at 2.62 and 4 at 3.18 Å)", "Nb": "6 O (2 at 1.95 and 4 at 2.10 Å) [NbO₆ octahedron, angles 82 to 98°]", "P": "4 O (1 at 1.50 and 3 at 1.55 Å)", "O1": "1 P at 1.55 Å and 1 Nb at 1.95 Å (P–O–Nb 146°)", "O2": "1 P at 1.50 Å and 3 Sr (1 at 2.59 and 2 at 3.18 Å)", "O3": "1 P at 1.55 Å, 1 Nb at 2.10 Å (P–O–Nb 136°) and 1 Sr at 2.62 Å"}, "shortest_distances_of_other_pairs_Å": {"Sr–P": 3.49, "Sr–Nb": 3.77}, "lowest_mixture_of_other_formulas": [{"formula": "NbO(PO4)", "space_group": "P2_1/c", "share_of_atoms": 0.525, "formation_energy_eV_per_atom": -2.694, "structure_is_from": "the Materials Project"}, {"formula": "Sr2P2O7", "space_group": "Pnma", "share_of_atoms": 0.458, "formation_energy_eV_per_atom": -3.023, "structure_is_from": "the Materials Project"}, {"formula": "NbP", "space_group": "I4_1md", "share_of_atoms": 0.017, "formation_energy_eV_per_atom": -1.107, "structure_is_from": "the Materials Project"}], "energy_above_that_mixture_meV_per_atom": 33}, "structure": {"cell": {"a": 8.212, "b": 5.306, "c": 7.539, "beta": 93.9}, "sites": [["Sr", "2a", 0, 0, 0], ["Nb", "2c", 0, 0, 0.5], ["P", "4i", 0.3657, 0, 0.7266], ["O", "4i", 0.2338, 0, 0.5688], ["O", "4i", 0.2976, 0, 0.9067], ["O", "8j", 0.0306, 0.2596, 0.2952]], "relaxed_in": "r²SCAN", "before_relaxation": {"source": "a calculated one from the Alexandria database", "space_group": "C2/m", "cell": {"a": 8.379, "b": 5.365, "c": 7.607, "beta": 93.01}, "sites": [["Sr", "2a", 0, 0, 0], ["Nb", "2c", 0, 0, 0.5], ["P", "4i", 0.3607, 0, 0.7265], ["O", "4i", 0.231, 0, 0.5706], ["O", "4i", 0.2923, 0, 0.9068], ["O", "8j", 0.0363, 0.2602, 0.2957]]}}, "notes_on_the_results": {"notes": ["Through its 10 O, Sr shares edges with 6 Sr, 2 Nb and 4 P, and corners with 2 P. Through its 6 O, Nb shares edges with 2 Sr, and corners with 6 P. Through its 4 O, P shares edges with 2 Sr, and corners with 1 Sr and 3 Nb.", "The formation energy is relative to fcc Sr (ferromagnetic in r²SCAN, unlike the real metal; the moments lower that metal by about 8 meV per Sr atom), bcc Nb, black P (measured enthalpies usually start from red P or else from white P, which lies higher) and O₂ molecules.", "Without a U, the gap in r²SCAN of a compound with moments on an open d shell can be several times too narrow."]}, "run_times": {"relaxation_and_ground_state": ["The learned potential PET-MAD, first guess at the structure, which DFT may not use (12 atoms): 15 s on 4 vCPUs (AMD EPYC).", "r²SCAN single point, 4 runs (12 atoms): from 7 s (120 k-points, light settings) to 13 s (128 k-points, spin-polarised, light settings) on 4 vCPUs (AMD EPYC), summing to 44 s.", "r²SCAN single point, 8 runs (spin-polarised): from 9 s (24 atoms, 60 k-points, light settings) to 25 s (24 atoms, 128 k-points) on 16 vCPUs (AMD EPYC), summing to 1.9 min.", "r²SCAN relaxation (12 atoms, 120 k-points, spin-polarised, 8 steps): 19 s on 16 vCPUs (AMD EPYC).", "r²SCAN single point with band energies, 3 runs (24 atoms, 128 k-points, spin-polarised): from 26 s (bands at 15 k-points) to 52 s (bands at 214 k-points) on 16 vCPUs (AMD EPYC), summing to 1.9 min.", "Together these used 70 vCPU-minutes."]}}